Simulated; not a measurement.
{"formula": "NbO2I", "space_group": "Pnma", "property": "relaxed structure and formation energy", "method": {"name": "r²SCAN+rVV10", "program": "dft", "known_error": "On layered crystals in our tests, it missed measured formation enthalpies by 0.08 eV per atom and volumes by 1.9% on average. Its competing phases and elements may have used one too. Put on one zero, their energies agreed within 0.13 meV per atom in nine of ten, but about one magnetic run in fifty ended in another state."}, "notes": ["A learned potential took the relaxation's first steps, and DFT finished it. No distortion of lower symmetry was looked for, except any that an order of spins or orbitals brings, so the crystal may be unstable against one.", "The values with spin–orbit coupling rest on a further run, with no atom moved. All the others leave it out.", "The hull is built from a list of measured and predicted phases of these elements, in the same method. Most of those were relaxed by a learned potential and then loosely by DFT, which in a few left the potential's cell as it was.", "In our tests the cohesive energies of 22 transition metals missed by 0.4 eV per atom on average, and a compound carries its elements' errors in proportion.", "A label such as O1 counts that element's sites, in the structure's order.", "The formation energy is relative to bcc Nb, O₂ molecules and solid I₂.", "Our list of phases has no other structure of this formula, so none was compared.", "The gap in r²SCAN+rVV10 is typically 20 to 30% too narrow, by our tests."], "values": {"formation_energy_eV_per_atom": -2.233, "energy_above_hull_meV_per_atom": 0, "cohesive_energy_eV_per_atom": 5.71, "band_gap_eV": 1.1, "gap_is_direct": false, "least_direct_gap_eV": 1.3, "density_g_per_cm3": 5.42, "volume_Å3_per_atom": 19.3, "magnetic_order": "none", "formation_energy_with_spin_orbit_eV_per_atom": -2.23, "band_gap_with_spin_orbit_eV": 1.11, "least_direct_gap_with_spin_orbit_eV": 1.31, "dimensions_of_bonding": 2, "is_polar": false, "nearest_neighbours_Å": {"Nb–O": 1.79, "Nb–I": 2.96}, "neighbours": {"Nb": "5 O (1 at 1.79 and 4 at 2.02 to 2.13 Å) and 2 I at 2.96 Å [NbO₅I₂ pentagonal bipyramid]", "O1": "2 Nb at 1.79 and 2.13 Å (172° apart)", "O2": "3 Nb (2 at 2.02 and 1 at 2.07 Å)", "I": "2 Nb at 2.96 Å (79° apart)"}, "shortest_distances_of_other_pairs_Å": {"Nb–Nb": 3.37}, "lowest_mixture_of_other_formulas": [{"formula": "Nb2O5", "space_group": "C2/c", "share_of_atoms": 0.583, "formation_energy_eV_per_atom": -2.932, "structure_is_from": "the Materials Project"}, {"formula": "NbOI3", "space_group": "C2", "share_of_atoms": 0.417, "formation_energy_eV_per_atom": -1.208, "structure_is_from": "the Materials Project"}], "energy_above_that_mixture_meV_per_atom": -20}, "structure": {"cell": {"a": 20.953, "b": 3.763, "c": 3.917}, "sites": [["Nb", "4c", 0.0662, 0.25, 0.0473], ["O", "4c", 0.0723, 0.25, 0.5041], ["O", "4c", 0.4679, 0.25, 0.4948], ["I", "4c", 0.3251, 0.25, 0.4984]], "relaxed_in": "r²SCAN+rVV10", "before_relaxation": {"source": "a calculated one from the Materials Project", "space_group": "Pnma", "cell": {"a": 21.42, "b": 3.801, "c": 3.967}, "sites": [["Nb", "4c", 0.0656, 0.25, 0.0468], ["O", "4c", 0.0718, 0.25, 0.5033], ["O", "4c", 0.4685, 0.25, 0.4933], ["I", "4c", 0.328, 0.25, 0.4972]]}}, "notes_on_the_results": {"notes": ["Through its 5 O and 2 I, Nb shares edges with 4 Nb, and corners with 2 Nb.", "The strongest bonds, judged by their lengths, form layers, and the shortest contact between those is I–I at 4.16 Å.", "The relaxed crystal is itself among the listed phases, one from the Materials Project, and the Materials Project or the COD lists a sample in its space group.", "No lower state came from starting with parallel or opposed spins.", "The band gap is indirect, from a point near k = (0, 0.4, 0) to Γ. The least direct gap lies at a point near k = (0, 0.43, 0). Here k is in the reciprocal axes of the conventional cell."]}, "run_times": {"relaxation_and_ground_state": ["r²SCAN+rVV10 single point, 4 runs (16 atoms): from 8 s (24 k-points, light settings) to 21 s (30 k-points, spin-polarised) on 4 vCPUs (AMD EPYC), summing to 53 s.", "r²SCAN+rVV10 relaxation, 2 runs (16 atoms): 13 s (30 k-points, 8 steps) and 13 s (128 k-points, 2 steps) on 16 vCPUs (AMD EPYC).", "r²SCAN+rVV10 single point with band energies (16 atoms, 30 k-points, bands at 86 k-points): 12 s on 16 vCPUs (AMD EPYC).", "r²SCAN+rVV10 single point with band energies (16 atoms, 30 k-points, bands at 23 k-points): 16 s on 4 vCPUs (AMD EPYC).", "r²SCAN+rVV10+SOC single point with band energies (16 atoms, 24 k-points, bands at 13 k-points): 15 s on 16 vCPUs (AMD EPYC).", "Together these used 19 vCPU-minutes."]}}